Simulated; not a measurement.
{"formula": "Ba2InSbSe5", "space_group": "Cmc2_1", "property": "point defect", "of": {"defect": "N on Se's site", "site": ["Se", "4a", 0, 0.2836, 0.0252]}, "method": {"name": "r²SCAN+rVV10 supercell at one k-point, searched from several starting structures in PBEsol, corrected for its size, and set against HSE06's band edges", "program": "VASP 6.6.1, with our DFT code for the band edges and the permittivity, and pydefect 0.10.1 for the correction", "known_error": "Twenty-four acceptors' levels were 0.26 eV from measured ones on average, and mostly too deep; formation energies were 0.5 eV off for Schottky and Frenkel pairs, nearly all in halides, and a like calculation of neutral oxygen vacancies was 0.8 eV off."}, "notes": ["N₂ is taken as no richer than at 1000 K and 1 bar, and all else is at 0 K.", "Only the nearest neighbours are listed, so longer bonds may be left out.", "The remaining notes are on the crystal's structure and ground state.", "Without spin–orbit coupling, a narrow gap in r²SCAN+rVV10 of a compound of Sb, Te, Hg or Tl can be too wide as well as too narrow."], "caution": "Some of these results are doubtful; see the notes after them.", "structure": {"cell": {"a": 4.304, "b": 19.022, "c": 13.157}, "sites": [["Ba", "4a", 0, 0.1134, 0], ["Ba", "4a", 0, 0.1297, 0.3788], ["In", "4a", 0, 0.4393, 0.2418], ["Sb", "4a", 0, 0.218, 0.6658], ["Se", "4a", 0, 0.0439, 0.6306], ["Se", "4a", 0, 0.2836, 0.0252], ["Se", "4a", 0, 0.3104, 0.3213], ["Se", "4a", 0, 0.3545, 0.687], ["Se", "4a", 0, 0.4963, 0.9121]], "relaxed_in": "r²SCAN+rVV10", "starting_structure": "a measured one from the Crystallography Open Database"}, "values": {"host_band_gap_eV": 1.48, "stable_charges": [1, -1], "further_charges_may_be_stable": true, "transition_levels": [{"charges": "+1/-1", "above_valence_band_eV": 0.24, "below_conduction_band_eV": 1.23}], "formation_energy_with_fermi_level_at_valence_band_top_eV": {"+1": 3.05, "-1": 3.54}, "formation_energy_with_fermi_level_in_mid_gap_eV": 2.8, "growth_for_these_energies": {"favours_the_defect": "most", "chemical_potentials_from_elements_at_0_K_eV": {"N": -1.03, "Se": -0.67}, "in_equilibrium_with": ["N₂ gas at 1000 K and 1 bar", "elemental Sb", "solid BaSe from the Materials Project", "solid Ba₂In₂Se₅ from the Materials Project"]}}, "ground_state": {"method": "r²SCAN+rVV10", "program": "our DFT code", "energy_above_hull_meV_per_atom": 0, "magnetic_order": "none"}, "notes_on_the_results": {"notes": ["By its imaginary polar vibration the perfect crystal would distort at 0 K, and these numbers are for the undistorted form.", "Charges from +1 to −1 were calculated, in a supercell of 54 atoms whose images lie 11.5 Å apart. There, at one mean-value k-point, away from Γ, VASP relaxed twelve defect structures with PBEsol, and then, with r²SCAN+rVV10, the best at each charge that the defect held. A relaxation stops, often at its first step in the second functional, once it is predicted to gain under 4 meV more in the first or 8 meV in the second, and that gain is counted. One that runs out of steps may have up to 50 meV left. The size correction (after Kumagai and Oba) uses a static permittivity taken as 15 to over 200 by axis. In our DFT code's perturbation theory with r²SCAN a polar vibration is imaginary, at 38i cm⁻¹, so the crystal has no static permittivity of its own, and that vibration is taken as real and very soft. Of three sites it is on the one that is lowest at a charge of −1, by 0.01 and 0.20 eV in PBEsol. Its other charges were started only there, and on another site its levels may differ. Of the five sites that Se has, only three were calculated.", "Aligned by the mean electrostatic potential, HSE06's valence-band top lies 0.19 eV below r²SCAN+rVV10's, and its conduction-band bottom 0.18 eV above r²SCAN+rVV10's, whose gap is 1.10 eV with the supercell's settings. These values leave out spin–orbit coupling, which narrows the ground state's gap by 0.03 eV. Unless it is said below, a deep level stays put while those edges move, so its depth changes by that edge's shift.", "The level (+1/−1) is where those two charges cross, but the charge 0 may be stable between them, since the search for a trapped hole found only one that has at most a quarter of its orbital on any one atom, and whose depth this method can't give. Such a carrier can still be a small polaron that one atom shares with its neighbours. By r²SCAN or r²SCAN+rVV10, with the self-interaction taken out, most that we examined had over two thirds of their orbital on seven atoms. The charge of +1 may not be stable at all, since the state at a charge of 0 may lie lower.", "At a charge of −1, it has 2 Sb at 2.07 Å and 1 Ba at 2.92 Å, where Se had 2 Sb at 2.84 Å and 3 Ba at 3.25 to 3.33 Å (of which 2 Ba are now 3.55 to 3.63 Å away), and lies 0.5 Å off the site. At a charge of +1, it has 2 Sb at 2.02 to 2.07 Å and 2 Ba at 3.18 to 3.22 Å, where Se had 2 Sb at 2.84 Å and 3 Ba at 3.25 to 3.33 Å (of which 1 Ba is now 4.02 Å away), and lies 0.8 Å off the site, and one Sb atom has moved 1.0 Å towards the defect's site.", "These further numbers aren't settled. A state at a charge of 0 isn't counted, since a carrier might trap itself more deeply. If it is counted, then by r²SCAN+rVV10's own states, at +1, 0 and −1, the metastable (0/−1) lies 0.24 eV above the valence-band top. At a charge of 0 the search for a trapped hole found one that is bound by 0.34 eV, but only 24% of it lies on its leading atom. The distortion that traps the hole costs 0.41 eV, so that its light would peak at 0.73 eV."]}, "run_times": {"this_property": ["Our DFT code, r²SCAN single point, 2 runs (18 atoms): 50 s (20 k-points) and 2.4 min (80 k-points) on 4 vCPUs (Intel Xeon).", "Our DFT code, r²SCAN single point with band energies, 2 runs (18 atoms, 20 k-points): 12 s (bands at 21 k-points) and 18 s (bands at 49 k-points) on 16 vCPUs (AMD EPYC).", "Our DFT code, r²SCAN single point with band energies (18 atoms, 20 k-points, bands at 17 k-points): 2.0 min on 4 vCPUs (Intel Xeon).", "Our DFT code, HSE06 single point with band energies (18 atoms, 40 k-points, bands at 2 k-points): 6.8 min on 32 vCPUs (AMD EPYC).", "Our DFT code, r²SCAN single point with band energies (18 atoms, 60 k-points, bands at 4 k-points): 43 s on 4 vCPUs (AMD EPYC).", "Our DFT code, r²SCAN DFPT Γ-point phonons, permittivity and Born charges with their ground state (18 atoms, 40 k-points, further k-points of its own for the field's response): 3.2 min on 16 vCPUs (AMD EPYC).", "Our DFT code, r²SCAN DFPT Γ-point phonons with their ground state (18 atoms, 120 k-points): 3.2 min on 16 vCPUs (AMD EPYC).", "pydefect, finite-size charge corrections, 20 runs: 3 to 4 s each on 4 vCPUs (Intel Xeon), summing to 65 s.", "Its runs, timed or not, include those on the perfect crystal, and any on an element, but not those behind its hull of competing phases."]}}